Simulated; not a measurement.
{"formula": "HfZr2Pd2Cu2As4", "space_group": "Pm", "property": "band gap", "method": {"name": "HSE06, without phonons or spin–orbit coupling", "program": "dft", "known_error": "In our tests HSE06 closed several narrow gaps, of up to 0.3 eV, and an optical one of 0.75 eV. A zero can also be false where the real crystal has a lower symmetry."}, "values": {"band_gap_eV": 0.0}, "structure": {"cell": {"a": 6.553, "b": 3.88, "c": 7.633, "beta": 90.84}, "sites": [["Hf", "1a", 0, 0, 0], ["Zr", "1b", 0.0759, 0.5, 0.3538], ["Zr", "1b", 0.575, 0.5, 0.4914], ["Pd", "1a", 0.3851, 0, 0.2325], ["Pd", "1b", 0.6885, 0.5, 0.1026], ["Cu", "1a", 0.9198, 0, 0.6279], ["Cu", "1b", 0.1696, 0.5, 0.7402], ["As", "1a", 0.2889, 0, 0.5671], ["As", "1a", 0.7833, 0, 0.3157], ["As", "1b", 0.2927, 0.5, 0.0366], ["As", "1b", 0.7875, 0.5, 0.7901]], "relaxed_in": "r²SCAN", "starting_structure": "a calculated one from the Open Quantum Materials Database"}, "ground_state": {"method": "r²SCAN", "program": "dft", "energy_above_hull_meV_per_atom": 73, "band_gap_eV": 0.0, "band_gap_with_spin_orbit_eV": 0.0, "magnetic_order": "none"}, "run_times": {"this_property": ["HSE06 single point with band energies (11 atoms, 72 k-points, bands at 10 k-points): 46 s on 16 vCPUs (AMD EPYC)."]}}